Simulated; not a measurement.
{"material": "amorphous SiO₂/largely crystalline HfO₂ with an oxide layer of Sm", "family": "dipole layers between amorphous silica and largely crystalline hafnia", "design": {"dopant": "Sm", "codopant": null, "share": 50}, "added_cations_1e14_per_cm2": {"Sm": 7.26}, "method": "Learned potentials made this structure. NEP89 quenched the two films, and PET-MAD relaxed them, and then, with every mass set to 25 u, melted the middle of the stack at 5000 K, held it at 3200 K for 4.5 ps, cooled it to 1400 K in 9 ps and then to 100 K, and relaxed it. r²SCAN in our DFT code at 500 eV (PAW, Γ point, dipole correction) then relaxed it for up to 12 steps, towards 0.12 eV/Å. Atoms tagged 0 stayed where the potentials put them, and those tagged 2 moved as one body. The undoped stacks' and crystalline oxides' values were calculated beforehand in our DFT code, with the same PAW files. A threshold shift is the vacuum step of a blank, which is the same stack with a layer of HfO₂, less this stack's. The learned potential is poor for open 4f shells, so it melted Y in place of Sm, and only the DFT relaxation tells the two apart. There Sm is trivalent, with its 4f electrons held in the core, so their levels are left out of the gap.", "check_against_measurements": "This method missed its check: for six elements, differences between mean shifts were 0.32 V off, where 0.25 was allowed and predicting no change gives 0.44. That supports a large change's direction, and not its size. The other quantities are unchecked. No measured shift was compared for Sm.", "limits": "There is no silicon channel, gate metal or fixed charge, and the layer was put at the interface by hand. The potentials have no explicit long-range electrostatics. PET-MAD's energies favour large dipoles more than r²SCAN's do, so it probably exaggerates differences between layers. The slab's free faces can set its gap. The melt's height is fixed by an assumed volume for each oxide, which the added thickness mostly repeats.", "note": "This is one small glass. Its step scatters from glass to glass by 0.6 to 1.2 V, depending on the layer, so only the mean of many is a prediction. A state's shares are as our DFT code divides it among the atoms, and another division would give other shares.", "caution": "Some of these results are doubtful; see the notes after them.", "zero_of_the_shifts": "The blank only adds HfO₂ to HfO₂, which should shift nothing, yet its vacuum step lies 0.26 ± 0.05 V from that of the stack with no layer, for an unknown cause. So the zero of these shifts is unsure by about that much, and those from the blank were mostly more negative than the measured ones.", "threshold_shift_of_all_cells_V": {"mean": -0.612, "standard_error": 0.08, "cells": 127, "mean_from_the_stack_with_no_layer": -0.344}, "r2SCAN": {"vacuum_step_hafnia_less_silica_eV": -1.806, "slab_gap_eV": 3.903, "highest_filled_state_shares": {"O": 0.94, "Si": 0.02, "Hf": 0.0, "Sm": 0.03}, "lowest_empty_state_shares": {"O": 0.52, "Si": 0.01, "Hf": 0.26, "Sm": 0.21}, "threshold_shift_V": 0.221, "largest_force_left_eV_per_angstrom": 0.306, "dopants": {"Sm": {"effective_coordination_number": 5.33, "oxygen_bond_angstrom": 2.312, "share_of_its_oxygens_on_Si": 0.43, "share_of_its_oxygens_on_Hf": 0.57}}, "Si_O_Si_bridges": 43, "oxygens_on_one_Si": 10, "O_O_bonds": 0}, "structure_from_the_learned_potentials": {"cell_angstrom": [10.5, 10.5, 29.0], "elements": "O O Si O O O O Si O O O Si O O O Si O Si Si O O O O O O O Si O Si Si O O O Si O O Si O Si O Si O O O O Si O O Si O Si O O O O Si O O Si O O Si Si O O Si Si O Si Si O O O Hf O Hf O Hf Hf Hf Hf Hf O O O O O Hf O O O O O O O Hf O Hf O Hf O Hf O O Hf O Hf O Hf O O O Hf O O O O Hf O O O O O Hf O Hf Hf O O O Hf O Hf O O O O Hf O Hf O O O O O Sm Sm Sm Sm O O O O O O Sm O O Sm Sm O O O Sm", "tags": "01110110011110011111010011011001010100000110011000001100011110110000110111122212122222121112121122212221112212111122212212121121121111112222212111111111111111111111", "positions_angstrom": [[8.967, 6.445, 8.226], [0.554, 0.869, 14.417], [0.382, 4.225, 11.376], [4.887, 6.861, 9.794], [9.405, 0.626, 8.113], [8.548, 6.648, 13.04], [9.592, 4.74, 10.426], [9.169, 3.607, 6.358], [5.308, 5.463, 5.399], [5.294, 3.266, 12.992], [9.079, 0.104, 10.862], [6.796, 10.42, 14.112], [3.544, 7.536, 12.316], [7.286, 8.563, 7.99], [1.901, 3.538, 7.639], [2.054, 0.598, 13.791], [2.956, 10.171, 14.751], [2.025, 4.348, 9.028], [9.842, 10.351, 9.46], [3.001, 9.576, 9.874], [4.008, 9.13, 7.479], [3.624, 4.688, 9.134], [6.119, 5.39, 7.831], [0.86, 5.498, 8.9], [1.991, 0.007, 12.284], [6.767, 0.744, 10.28], [3.455, 10.267, 8.475], [4.438, 5.183, 11.66], [1.696, 9.804, 10.837], [6.698, 5.622, 6.28], [3.082, 10.198, 5.317], [0.829, 0.278, 9.866], [2.336, 0.606, 7.651], [7.739, 0.608, 11.56], [7.866, 4.524, 5.932], [10.403, 3.171, 12.47], [9.377, 0.523, 6.486], [7.292, 7.122, 5.924], [1.704, 3.716, 6.037], [3.676, 7.601, 5.184], [1.979, 0.696, 6.056], [0.929, 8.461, 11.185], [7.816, 1.912, 12.471], [3.804, 6.419, 7.363], [4.608, 0.813, 8.997], [4.535, 1.803, 13.057], [5.546, 3.066, 10.373], [8.884, 2.026, 6.033], [8.414, 7.812, 8.901], [9.402, 3.874, 7.943], [4.685, 5.792, 8.554], [0.396, 0.261, 5.908], [1.538, 3.567, 10.365], [3.029, 1.968, 13.612], [2.661, 4.949, 5.474], [9.754, 5.168, 8.848], [0.123, 4.007, 5.675], [1.056, 5.429, 12.211], [5.653, 4.127, 11.6], [6.034, 7.221, 12.22], [7.894, 7.312, 10.394], [7.172, 8.71, 6.356], [7.519, 6.555, 11.806], [4.563, 1.057, 11.65], [8.358, 9.813, 5.987], [4.127, 9.036, 5.862], [3.829, 6.07, 5.781], [2.122, 2.226, 5.48], [4.653, 6.78, 11.421], [5.335, 1.446, 10.26], [5.762, 9.239, 5.69], [9.666, 8.794, 9.054], [0.405, 4.244, 20.142], [9.278, 0.168, 19.65], [2.033, 3.785, 18.088], [3.891, 9.312, 22.282], [0.389, 5.431, 23.762], [2.138, 1.476, 23.385], [4.062, 8.024, 18.401], [7.386, 4.068, 22.292], [5.501, 5.47, 19.683], [2.139, 6.728, 23.39], [9.129, 5.479, 21.81], [7.391, 7.876, 23.816], [9.127, 0.228, 21.798], [0.389, 7.874, 23.812], [2.884, 6.281, 17.598], [0.388, 4.065, 22.287], [7.391, 9.87, 20.076], [5.902, 7.125, 18.641], [0.332, 9.478, 20.222], [5.642, 8.198, 22.001], [5.555, 4.432, 17.92], [2.138, 5.478, 21.806], [3.744, 6.651, 19.936], [1.242, 7.464, 16.79], [7.386, 2.623, 23.814], [7.388, 9.314, 22.282], [9.135, 2.952, 21.998], [9.314, 5.681, 19.628], [9.138, 8.198, 21.998], [0.388, 9.313, 22.283], [7.383, 0.181, 23.756], [0.739, 1.146, 18.938], [7.44, 8.358, 17.954], [0.126, 8.856, 15.95], [9.134, 1.478, 23.384], [5.637, 2.952, 22.0], [2.081, 10.33, 19.566], [5.64, 5.48, 21.808], [3.888, 4.095, 20.007], [4.59, 5.501, 15.049], [0.119, 2.977, 18.305], [7.889, 4.016, 15.096], [3.89, 0.178, 23.755], [2.14, 2.949, 21.995], [0.389, 2.622, 23.807], [9.803, 0.135, 16.007], [5.636, 0.229, 21.796], [3.889, 7.873, 23.812], [0.576, 6.523, 18.823], [2.139, 8.199, 21.998], [9.181, 4.449, 18.043], [5.64, 6.727, 23.394], [7.76, 7.377, 16.351], [4.154, 2.885, 18.157], [5.637, 1.474, 23.385], [8.165, 0.457, 14.875], [7.377, 4.625, 20.066], [0.381, 0.181, 23.755], [5.552, 0.262, 19.688], [3.615, 0.931, 18.497], [2.15, 5.422, 19.476], [8.82, 10.031, 17.747], [3.955, 9.456, 20.139], [2.12, 8.885, 18.229], [7.386, 5.432, 23.772], [9.138, 6.729, 23.394], [3.886, 2.621, 23.814], [3.889, 4.065, 22.289], [2.136, 0.226, 21.802], [5.7, 9.634, 18.028], [3.889, 5.431, 23.764], [8.499, 7.399, 19.273], [3.687, 3.066, 16.192], [5.704, 3.673, 15.309], [1.393, 7.32, 12.847], [9.189, 2.512, 13.967], [4.559, 0.12, 16.221], [7.142, 9.972, 12.606], [0.344, 5.82, 16.005], [5.794, 2.152, 19.443], [4.091, 8.424, 16.489], [9.989, 2.082, 16.586], [8.926, 2.065, 19.299], [4.465, 7.606, 14.535], [6.021, 9.321, 14.963], [5.882, 1.999, 16.87], [2.596, 4.925, 15.827], [8.805, 6.009, 15.16], [5.557, 1.121, 14.182], [2.282, 7.113, 14.97], [7.04, 4.952, 11.613], [7.369, 3.093, 18.184]]}, "structure_after_r2SCAN": {"cell_angstrom": [10.5, 10.5, 29.0], "elements": "O O Si O O O O Si O O O Si O O O Si O Si Si O O O O O O O Si O Si Si O O O Si O O Si O Si O Si O O O O Si O O Si O Si O O O O Si O O Si O O Si Si O O Si Si O Si Si O O O Hf O Hf O Hf Hf Hf Hf Hf O O O O O Hf O O O O O O O Hf O Hf O Hf O Hf O O Hf O Hf O Hf O O O Hf O O O O Hf O O O O O Hf O Hf Hf O O O Hf O Hf O O O O Hf O Hf O O O O O Sm Sm Sm Sm O O O O O O Sm O O Sm Sm O O O Sm", "tags": "01110110011110011111010011011001010100000110011000001100011110110000110111122212122222121112121122212221112212111122212212121121121111112222212111111111111111111111", "positions_angstrom": [[8.967, 6.445, 8.226], [0.592, 0.617, 14.366], [0.375, 4.252, 11.383], [4.927, 6.857, 9.765], [9.405, 0.626, 8.113], [8.564, 6.544, 12.986], [9.58, 4.736, 10.425], [9.169, 3.607, 6.358], [5.308, 5.463, 5.399], [5.201, 3.117, 12.923], [9.139, 0.136, 10.871], [6.808, 10.187, 13.974], [3.58, 7.55, 12.227], [7.286, 8.563, 7.99], [1.901, 3.538, 7.639], [2.058, 0.277, 13.737], [2.871, 9.774, 14.686], [2.022, 4.356, 9.027], [9.857, 10.352, 9.448], [3.076, 9.531, 9.852], [4.008, 9.13, 7.479], [3.618, 4.706, 9.148], [6.119, 5.39, 7.831], [0.86, 5.498, 8.9], [1.897, -0.383, 12.266], [6.837, 0.783, 10.204], [3.455, 10.267, 8.475], [4.438, 5.169, 11.686], [1.711, 9.605, 10.706], [6.698, 5.622, 6.28], [3.082, 10.198, 5.317], [0.868, 0.194, 9.849], [2.336, 0.606, 7.651], [7.747, 0.563, 11.513], [7.866, 4.524, 5.932], [10.449, 3.152, 12.458], [9.377, 0.523, 6.486], [7.292, 7.122, 5.924], [1.704, 3.716, 6.037], [3.676, 7.601, 5.184], [1.979, 0.696, 6.056], [1.015, 8.196, 10.835], [7.764, 1.793, 12.531], [3.804, 6.419, 7.363], [4.608, 0.813, 8.997], [4.545, 1.604, 12.984], [5.502, 3.038, 10.345], [8.884, 2.026, 6.033], [8.414, 7.812, 8.901], [9.402, 3.874, 7.943], [4.685, 5.792, 8.554], [0.396, 0.261, 5.908], [1.544, 3.602, 10.383], [3.032, 1.627, 13.549], [2.661, 4.949, 5.474], [9.754, 5.168, 8.848], [0.123, 4.007, 5.675], [0.957, 5.466, 12.256], [5.605, 4.06, 11.592], [6.06, 7.128, 12.19], [7.89, 7.268, 10.378], [7.172, 8.71, 6.356], [7.538, 6.46, 11.761], [4.613, 0.905, 11.568], [8.358, 9.813, 5.987], [4.127, 9.036, 5.862], [3.829, 6.07, 5.781], [2.122, 2.226, 5.48], [4.662, 6.765, 11.363], [5.376, 1.42, 10.218], [5.762, 9.239, 5.69], [9.643, 8.804, 9.061], [0.654, 3.548, 20.08], [9.507, -0.374, 19.55], [2.258, 3.31, 18.014], [4.123, 8.712, 22.185], [0.622, 4.831, 23.665], [2.37, 0.876, 23.288], [4.227, 7.481, 18.326], [7.619, 3.468, 22.195], [5.763, 4.936, 19.58], [2.372, 6.128, 23.293], [9.361, 4.878, 21.713], [7.623, 7.276, 23.719], [9.359, -0.372, 21.702], [0.621, 7.274, 23.715], [2.942, 5.891, 17.569], [0.621, 3.465, 22.19], [7.603, 9.285, 19.924], [6.059, 6.583, 18.463], [0.549, 8.961, 20.143], [5.874, 7.598, 21.904], [5.764, 3.922, 17.812], [2.37, 4.877, 21.709], [4.004, 6.107, 19.859], [1.792, 7.372, 16.338], [7.618, 2.023, 23.717], [7.62, 8.714, 22.185], [9.368, 2.352, 21.901], [9.573, 5.172, 19.602], [9.37, 7.598, 21.901], [0.62, 8.713, 22.186], [7.615, -0.419, 23.659], [0.95, 0.547, 18.732], [7.578, 7.884, 17.895], [0.304, 8.477, 15.472], [9.367, 0.877, 23.287], [5.869, 2.351, 21.903], [2.286, 9.818, 19.505], [5.872, 4.88, 21.711], [4.156, 3.549, 19.947], [4.743, 5.055, 15.103], [0.388, 2.446, 18.302], [8.129, 3.765, 15.213], [4.122, -0.422, 23.658], [2.372, 2.348, 21.898], [0.621, 2.021, 23.71], [9.828, -0.322, 15.875], [5.868, -0.372, 21.699], [4.121, 7.273, 23.715], [0.818, 6.09, 19.457], [2.371, 7.598, 21.901], [9.576, 3.995, 17.976], [5.872, 6.127, 23.298], [7.792, 7.128, 16.154], [4.4, 2.386, 18.129], [5.869, 0.874, 23.288], [8.207, 0.088, 14.76], [7.598, 4.055, 19.968], [0.613, -0.42, 23.658], [5.755, -0.274, 19.594], [3.832, 0.459, 18.531], [2.367, 4.922, 19.451], [9.036, 9.488, 17.634], [4.158, 8.881, 20.042], [2.29, 8.469, 18.108], [7.618, 4.831, 23.675], [9.37, 6.128, 23.297], [4.118, 2.02, 23.717], [4.121, 3.465, 22.192], [2.368, -0.374, 21.705], [5.816, 9.092, 17.902], [4.121, 4.83, 23.667], [8.641, 6.783, 19.089], [3.851, 2.457, 16.175], [5.923, 3.232, 15.264], [1.319, 7.458, 12.835], [9.342, 2.252, 13.99], [4.546, -0.204, 16.156], [7.143, 9.835, 12.444], [0.657, 5.724, 16.064], [6.071, 1.595, 19.324], [4.003, 7.958, 16.369], [9.965, 1.578, 16.592], [9.196, 1.528, 19.295], [4.74, 7.15, 14.36], [6.016, 9.077, 14.789], [6.092, 1.459, 16.784], [2.688, 4.439, 15.775], [9.114, 5.802, 15.092], [5.592, 0.918, 14.078], [2.564, 6.649, 14.653], [7.012, 4.86, 11.606], [7.714, 2.574, 17.977]]}, "notes_on_the_results": {"known_limit": "Where our DFT code holds a lanthanide's 4f shell in the core, it uses pslibrary's PAW files with an added f projector. That projector was set by agreement with VASP, so a repeat in VASP isn't wholly independent. "}, "run_times": ["melt and quench of 2 cells with the learned potential PET-MAD, 64 runs (164 atoms): 2,172 to 5,386 s each on 4 vCPUs (AMD EPYC, Intel Xeon).", "r²SCAN relaxation in our DFT code, 128 runs (164 atoms): 154 to 1,190 s each on 16 vCPUs (AMD EPYC, Intel Xeon).", "HSE06 single point in our DFT code, 4 runs (164 atoms): 457 to 624 s each on 16 vCPUs (AMD EPYC)."]}